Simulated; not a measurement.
{"formula": "Pd4In3Ga", "space_group": "P4/mmm", "property": "Bader charges", "method": {"name": "r²SCAN, with Bader's analysis of the density", "program": "our DFT code", "known_error": "In our tests on over 100 crystals, our DFT code's and VASP's mean charges of an element differed by 0.01 e in the median, and by about 0.3 e at most, in perchlorates, where our DFT code's match a calculation with all the electrons."}, "notes": ["A Bader charge is not an oxidation state: in a salt it's usually smaller, and in an alloy it also counts how the atoms share the space.", "Our own script averages the atoms' charges, and gives any maximum of the density on a bond between two like atoms of a non-metal or metalloid to those atoms.", "Electrons between the atoms, as in an electride, count as an atom's unless the density has a maximum there."], "values": {"mean_charges_e": {"Pd": -0.6, "In": 0.61, "Ga": 0.57}, "mean_basin_volumes_Å3": {"Pd": 18.1, "In": 16.3, "Ga": 12.5}}, "structure": {"cell": {"a": 3.174, "c": 13.274}, "sites": [["Pd", "2g", 0, 0, 0.1285], ["Pd", "2g", 0, 0, 0.3918], ["In", "1c", 0.5, 0.5, 0], ["In", "2h", 0.5, 0.5, 0.2584], ["Ga", "1d", 0.5, 0.5, 0.5]], "relaxed_in": "r²SCAN", "starting_structure": "a calculated one from the Alexandria database"}, "ground_state": {"method": "r²SCAN", "program": "our DFT code", "energy_above_hull_meV_per_atom": 37, "magnetic_order": "none"}, "notes_on_the_results": {"notes": ["The remaining notes are on the crystal's structure and ground state.", "Another structure of this formula, one from OQMD in space group R3, lies 17 meV per atom below the crystal."]}, "run_times": {"this_property": ["Our DFT code, r²SCAN single point with Bader charges (8 atoms, 676 k-points): 39 s on 4 vCPUs (Intel Xeon)."]}}